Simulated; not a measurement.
{"formula": "BaCuO2", "space_group": "P4/mmm", "property": "altermagnetism and spin splitting", "method": {"name": "r²SCAN+U (U = 3 eV on Cu)", "program": "our DFT code", "known_error": "Its classing of a given order agreed with a second analysis for all 137 antiferromagnets in our tests, so it is as sure as the calculated order and structure."}, "notes": ["These values belong to the calculated collinear order, which may well not be the real one, and another order would have others.", "The remaining notes are on the crystal's structure and ground state.", "In our tests on ten oxides and oxychlorides of divalent Cu, the gap in r²SCAN with a U missed measured ones by 0.4 eV on average, and was from 1.0 too narrow to 0.4 too wide.", "r²SCAN+U can choose the wrong magnetic order, or give one to a crystal that really has none."], "structure": {"cell": {"a": 3.986, "c": 3.812}, "sites": [["Ba", "1a", 0, 0, 0], ["Cu", "1d", 0.5, 0.5, 0.5], ["O", "2e", 0, 0.5, 0.5]], "relaxed_in": "r²SCAN+U (U = 3 eV on Cu)", "starting_structure": "a calculated one from the Alexandria database"}, "values": {"is_altermagnet": false, "largest_spin_moment_within_a_sphere_μB": 0.52}, "ground_state": {"method": "r²SCAN+U", "program": "our DFT code", "energy_above_hull_meV_per_atom": 65, "magnetic_order": "antiferromagnetic"}, "repeats": [{"of": "an analysis of altermagnetism", "report": ["VASP calculated it again in r²SCAN+U, from its magnetic order and with no atom moved. The largest moment in an atom's sphere is 0.59 μB, where it was 0.52.", "Spin symmetry: it isn't an altermagnet, since a translation takes one spin's atoms to the other's, which makes the two spins' bands the same at every k-point. None of the orders that the ground state searched is one.", "VASP made no search of its own for magnetic orders."], "run_times": {"this_calculation": ["Our DFT code, r²SCAN+U single point, 4 runs (8 atoms, spin-polarised): from 8 s to 12 s (both of those: 75 k-points) on 4 vCPUs (Intel Xeon), summing to 39 s.", "Our DFT code, r²SCAN+U search for the lowest filling of the orbitals (8 atoms, 3×3×3 k-mesh, spin-polarised, light settings): 5 s on 4 vCPUs (Intel Xeon)."]}}], "notes_on_the_results": {"notes": ["In the calculated order, spins are opposed in all of the Cu–Cu pairs at 3.81 Å and in all at 3.99 Å. The real crystal's pattern can be another.", "It isn't an altermagnet, since a translation takes one spin's atoms to the other's, which makes the two spins' bands the same at every k-point. None of the orders that were searched is one.", "The remaining notes are on the crystal's structure and ground state.", "The crystal lies 65 meV per atom above another structure of this formula, one from the Materials Project in space group Cmcm."]}}